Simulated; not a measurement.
{"formula": "SrPd4Bi12", "space_group": "Im-3", "property": "electric field gradients and quadrupole couplings", "method": {"name": "r²SCAN+rVV10", "program": "dft", "known_error": "In our tests on 74 crystals, 83 quadrupole couplings of various elements lay typically 10% from the measured ones, and within 25% four times in five, though small ones can be far off."}, "notes": ["The gradients are for atoms at rest. Vzz is the tensor's principal value of largest size. A coupling is the size of eQVzz/h, for the isotope's tabulated quadrupole moment Q (Stone, IAEA, INDC(NDS)-0833, 2021, and for Bi arXiv:2503.19488). The gradients are calculated with harder PAW data than usual, which can change the gradients at elements other than Bi by about a tenth.", "Spin–orbit coupling is left out, which can move the gradients at and beside Bi. In our tests it moved some heavy elements' by next to nothing, and Bi's in Bi₂Se₃ by over half."], "caution": "Some of these results are doubtful; see the notes after them.", "values": {"sites": {"Sr": {"Vzz_1e21_V_per_m2": 0.0}, "Pd": {"Vzz_1e21_V_per_m2": null}, "Bi": {"Vzz_1e21_V_per_m2": -12.1, "asymmetry": 0.93, "Vzz_axis": "along ⟨100⟩", "isotope": "209Bi", "quadrupole_coupling_size_MHz": 123, "highest_NQR_line_MHz": 19.0}}}, "structure": {"cell": {"a": 9.9}, "sites": [["Sr", "2a", 0, 0, 0], ["Pd", "8c", 0.25, 0.25, 0.25], ["Bi", "24g", 0, 0.1592, 0.3394]], "relaxed_in": "r²SCAN+rVV10", "starting_structure": "a calculated one from the Alexandria database"}, "ground_state": {"method": "r²SCAN+rVV10", "program": "dft", "energy_above_hull_meV_per_atom": 17, "magnetic_order": "none"}, "notes_on_the_results": {"notes": ["In 10²¹ V/m², Vzz comes out as +0.09 (asymmetry 0.00) at Pd. That isn't given as a value, since it changes much with the k-points.", "By Löwdin's projections, Bi's p orbital along the axis of Vzz holds 1.10 electrons, and the two across it 1.04 each on average. These counts move charge from anions to cations, so they compare only between sites with like neighbours, and to about 0.03 electron. In our tests an imbalance of under 0.2 electron followed the gradient poorly.", "Where the asymmetry is near 1, Vzz's sign and axis say little."]}, "run_times": {"this_property": ["r²SCAN+rVV10 single point with electric field gradients, 2 runs (17 atoms, 800 eV cutoff): 21 s (6×6×6 k-mesh) and 49 s (8×8×8 k-mesh) on 16 vCPUs (AMD EPYC).", "r²SCAN+rVV10 single point (17 atoms, 6×6×6 k-mesh): 18 s on 16 vCPUs (AMD EPYC).", "Together these used 23 vCPU-minutes."]}}